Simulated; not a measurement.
{"formula": "Mg4In2Sn3", "space_group": "P-1", "property": "Bader charges", "method": {"name": "r²SCAN, with Bader's analysis of the density", "program": "our DFT code", "known_error": "In our tests on over 100 crystals, our DFT code's and VASP's mean charges of an element differed by 0.01 e in the median, and by about 0.3 e at most, in perchlorates, where our DFT code's match a calculation with all the electrons."}, "notes": ["Sites are numbered by element in the order of the structure's list, and are given only where an element's atoms differ by 0.05 e or more.", "A Bader charge is not an oxidation state: in a salt it's usually smaller, and in an alloy it also counts how the atoms share the space.", "Our own script averages the atoms' charges, and gives any maximum of the density on a bond between two like atoms of a non-metal or metalloid to those atoms.", "Electrons between the atoms, as in an electride, count as an atom's unless the density has a maximum there.", "The values leave out spin–orbit coupling.", "The remaining notes are on the crystal's structure and ground state.", "The crystal's structure is within 0.1 Å of space group C2/m.", "r²SCAN puts grey tin, the reference for Sn, about 0.1 eV per atom too far below white tin, the metal (against the real difference in Mehl et al., arXiv:2010.07168). So a metal's formation energy can be about 0.1 eV too high for each Sn atom, as our fit to measured intermetallics also finds, with a wide scatter. That changes its energy above the hull only where elemental Sn is a competing phase."], "values": {"mean_charges_e": {"Mg": 1.43, "In": -1.03, "Sn": -1.22}, "charges_of_unlike_sites_e": {"Sn1": -1.56, "Sn2": -1.06}, "mean_basin_volumes_Å3": {"Mg": 8.3, "In": 34.4, "Sn": 37.2}}, "structure": {"cell": {"a": 4.456, "b": 5.433, "c": 9.963, "alpha": 77.19, "beta": 89.87, "gamma": 65.85}, "sites": [["Mg", "2i", 0.0066, 0.986, 0.3338], ["Mg", "2i", 0.3359, 0.3277, 0.1108], ["In", "2i", 0.3348, 0.3318, 0.787], ["Sn", "1a", 0, 0, 0], ["Sn", "2i", 0.3323, 0.3347, 0.4301]], "relaxed_in": "r²SCAN", "starting_structure": "a calculated one from the Alexandria database"}, "ground_state": {"method": "r²SCAN", "program": "our DFT code", "energy_above_hull_meV_per_atom": 115, "magnetic_order": "none"}, "run_times": {"this_property": ["Our DFT code, r²SCAN single point with Bader charges (9 atoms, 495 k-points): 21 s on 16 vCPUs (AMD EPYC)."]}}